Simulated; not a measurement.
{"formula": "Tl2TaF7", "space_group": "C2/c", "property": "orbital make-up of the electronic states", "method": {"name": "r²SCAN, with Löwdin's projections of the states", "program": "our DFT code", "known_error": "In our tests on 61 crystals, our DFT code and VASP agreed within 0.05 eV on a centre and 1 point on a share nine times in ten, but another choice of orbitals often changes a share by 10 to 60% of itself, and typically moves a centre by 0.1 eV, or by 0.3 for an early metal's d and 0.7 for a metal's p."}, "notes": ["Our DFT code projects the states on free atoms' orbitals, made orthogonal by Löwdin's method, and our own script averages over energy, so counts and shares are approximate.", "A shell's centre is the mean energy of the middle 80% of its filled states, over all its element's atoms, and its marks are the means around their 10% and 90% points. Its count includes its share of the bonds, so a formally empty shell has one too.", "What a shell has below the lowest energy that is counted, as in the 2s bands of N, O and F, is left out, so its count can be short.", "Energies are from the valence-band top, and states are counted down to −12 eV, or −17 for Tl 6s. A shell may have gaps between its marks, so its centre is a mean and needn't be a level. Weight in a distant band can pull a mark far out, and the centre too.", "The shares of the highest filled and the lowest empty state are means over any states that are degenerate with them. Those within 0.3 eV can differ, since a flatter band nearby can outweigh that state.", "The rest of the states lies in shells that aren't named, such as most elements' outer s, or in no orbital, as between the atoms. Most metals' empty p shells aren't projected on, so their neighbours' counts and shares take in part of that weight.", "These states are calculated without spin–orbit coupling, which would split Ta 5d and Tl 6p.", "The remaining notes are on the crystal's structure and ground state.", "The gap of a halide in r²SCAN is typically 25 to 35% too narrow, by our tests.", "With spin–orbit coupling a gap in r²SCAN is usually too narrow, so it needn't be nearer the real one than the gap without."], "structure": {"cell": {"a": 14.087, "b": 6.923, "c": 9.324, "beta": 131.62}, "sites": [["Tl", "8f", 0.1711, 0.0411, 0.2513], ["Ta", "4e", 0, 0.5714, 0.25], ["F", "4e", 0, 0.8636, 0.25], ["F", "8f", 0.0781, 0.367, 0.0115], ["F", "8f", 0.1085, 0.3429, 0.3923], ["F", "8f", 0.1563, 0.3645, 0.8054]], "relaxed_in": "r²SCAN", "starting_structure": "a calculated one from the Alexandria database"}, "values": {"filled_shells": {"Tl 6s": {"electrons_per_atom": 1.9, "centre_eV": -1.43, "lower_mark_eV": -4.4, "upper_mark_eV": -0.1}, "Tl 6p": {"electrons_per_atom": 0.4, "centre_eV": -3.08, "lower_mark_eV": -4.9, "upper_mark_eV": -1.0}, "Ta 5d": {"electrons_per_atom": 2.0, "centre_eV": -4.65, "lower_mark_eV": -5.1, "upper_mark_eV": -3.8}, "F 2p": {"electrons_per_atom": 5.5, "centre_eV": -2.93, "lower_mark_eV": -4.8, "upper_mark_eV": -1.4}}, "shares_within_0.3_eV_of_the_valence_band_top_percent": {"Tl 6s": 61, "F 2p": 36, "Tl 6p": 2, "Ta 5d": 1, "the rest": 1}, "shares_within_0.3_eV_of_the_conduction_band_bottom_percent": {"Ta 5d": 63, "Tl 6p": 18, "F 2p": 14, "the rest": 4}, "shares_of_the_highest_filled_state_percent": {"Tl 6s": 66, "F 2p": 33, "the rest": 1}, "shares_of_the_lowest_empty_state_percent": {"Tl 6p": 45, "Ta 5d": 42, "F 2p": 8, "the rest": 5}}, "ground_state": {"method": "r²SCAN", "program": "our DFT code", "energy_above_hull_meV_per_atom": 10, "magnetic_order": "none"}, "notes_on_the_results": {"notes": ["The remaining notes are on the crystal's structure and ground state.", "The crystal lies 10 meV per atom above another structure of this formula, one built by analogy with a form of K₂TaF₇, in space group P2_1/c."]}, "run_times": {"this_property": ["Our DFT code, r²SCAN single point with density of states (20 atoms, 5×5×5 k-mesh, 10×10×10 k-mesh for the density of states): 33 s on 16 vCPUs (AMD EPYC)."]}}